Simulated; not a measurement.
{"material": "amorphous SiO₂/largely crystalline HfO₂ with an oxide layer of 75% Mo and 25% Sc", "family": "dipole layers between amorphous silica and largely crystalline hafnia", "design": {"dopant": "Sc", "codopant": "Mo", "share": 75}, "added_cations_1e14_per_cm2": {"Mo": 5.44, "Sc": 1.81}, "method": "Learned potentials made this structure. NEP89 quenched the two films, and PET-MAD relaxed them, and then, with every mass set to 25 u, melted the middle of the stack at 5000 K, held it at 3200 K for 4.5 ps, cooled it to 1400 K in 9 ps and then to 100 K, and relaxed it. r²SCAN at 500 eV (PAW, Γ point, dipole correction) then relaxed it for up to 12 steps, towards 0.12 eV/Å. Atoms tagged 0 stayed where the potentials put them, and those tagged 2 moved as one body. The undoped stacks' and crystalline oxides' values were calculated beforehand in the DFT code, with the same PAW files. A threshold shift is the vacuum step of a blank, which is the same stack with a layer of HfO₂, less this stack's.", "check_against_measurements": "This method missed its check: for six elements, differences between mean shifts were 0.32 V off, where 0.25 was allowed and predicting no change gives 0.44. That supports a large change's direction, and not its size. The other quantities are unchecked. No measured shift was compared for Mo. Measured with Sc alone, in other stacks: −0.05 V for a whole film of its oxide, with fixed charge taken out (Adachi et al., ECS Transactions 11(4), 157, 2007).", "limits": "There is no silicon channel, gate metal or fixed charge, and the layer was put at the interface by hand. The potentials have no explicit long-range electrostatics. PET-MAD's energies favour large dipoles more than r²SCAN's do, so it probably exaggerates differences between layers. The slab's free faces can set its gap. The melt's height is fixed by an assumed volume for each oxide, which the added thickness mostly repeats.", "note": "This is one small glass. Its step scatters from glass to glass by 0.6 to 1.2 V, depending on the layer, so only the mean of many is a prediction. A state's shares are as the DFT code divides it among the atoms, and another division would give other shares.", "zero_of_the_shifts": "The blank only adds HfO₂ to HfO₂, which should shift nothing, yet its vacuum step lies 0.26 ± 0.05 V from that of the stack with no layer, for an unknown cause. So the zero of these shifts is unsure by about that much, and those from the blank were mostly more negative than the measured ones. This layer's mean shift is negative from the blank and positive from the stack with no layer, so the calculation doesn't show which way it moves a threshold.", "threshold_shift_of_all_cells_V": {"mean": -0.142, "standard_error": 0.07, "cells": 127, "mean_from_the_stack_with_no_layer": 0.121}, "r2SCAN": {"vacuum_step_hafnia_less_silica_eV": -1.448, "slab_gap_eV": 2.393, "highest_filled_state_shares": {"O": 0.93, "Si": 0.0, "Hf": 0.05, "Mo": 0.02, "Sc": 0.0}, "lowest_empty_state_shares": {"O": 0.4, "Si": 0.01, "Hf": 0.02, "Mo": 0.57, "Sc": 0.0}, "threshold_shift_V": 0.159, "largest_force_left_eV_per_angstrom": 0.088, "dopants": {"Mo": {"effective_coordination_number": 4.04, "oxygen_bond_angstrom": 1.795, "share_of_its_oxygens_on_Si": 0.08, "share_of_its_oxygens_on_Hf": 0.5}, "Sc": {"effective_coordination_number": 5.58, "oxygen_bond_angstrom": 2.107, "share_of_its_oxygens_on_Si": 0.25, "share_of_its_oxygens_on_Hf": 0.33}}, "Si_O_Si_bridges": 46, "oxygens_on_one_Si": 4, "O_O_bonds": 0}, "structure_from_the_learned_potentials": {"cell_angstrom": [10.5, 10.5, 30.0], "elements": "O O O Si O Si Si Si Si O O O Si O O Si O O Si O Si O O Si O Si O Si O Si O O O O O Si O O Si O Si O O O O O O Si O O O O O O O Si O Si Si Si Si O Si O O O O O Si O O O O Hf O Hf Hf O O O O O O O O O Hf Hf O O O Hf O Hf O O O O Hf O Hf O O O Hf O Hf Hf O O O O Hf Hf Hf O Hf Hf O Hf O O O Hf Hf Hf O O O Hf O Hf O O O O O O O O Hf O O O O O O O O O O O O O O O O Mo O O O O O O Mo O Mo Mo Mo Sc O Mo Sc", "tags": "10100111100101111100001100001000111111010101001000010001111010110101010022122122122221112121112222212211211121221221111211112212122111212111122211111111111111111111111111111", "positions_angstrom": [[2.877, 5.214, 10.101], [8.64, 5.703, 7.483], [2.206, 9.802, 9.124], [5.654, 4.928, 6.674], [6.681, 10.021, 8.783], [5.983, 0.959, 9.084], [0.762, 4.405, 12.929], [2.694, 6.304, 11.307], [1.623, 4.814, 9.155], [6.353, 4.644, 8.12], [8.553, 8.902, 7.365], [1.073, 2.915, 12.309], [1.719, 0.686, 8.464], [9.237, 2.485, 10.898], [8.993, 8.661, 11.915], [9.275, 10.162, 11.367], [4.676, 0.76, 10.061], [0.18, 0.345, 11.778], [2.967, 1.622, 5.895], [2.766, 3.223, 5.584], [8.082, 9.222, 8.862], [2.188, 3.916, 7.953], [7.891, 7.825, 9.682], [1.215, 1.545, 11.393], [8.873, 7.211, 5.336], [7.969, 4.474, 8.33], [9.904, 9.843, 5.324], [2.728, 4.519, 6.538], [9.755, 4.704, 12.225], [0.227, 0.651, 5.865], [0.451, 7.987, 6.706], [4.494, 1.259, 5.402], [7.186, 3.072, 12.424], [9.16, 10.099, 9.725], [8.387, 4.66, 9.859], [2.831, 8.34, 9.308], [1.334, 1.625, 9.75], [6.332, 8.405, 11.652], [8.563, 2.838, 5.942], [2.685, 1.105, 11.854], [8.208, 5.837, 5.912], [6.895, 1.974, 9.957], [2.876, 1.287, 7.489], [5.052, 1.49, 12.651], [8.455, 3.114, 7.556], [5.592, 3.574, 5.808], [1.778, 5.567, 12.399], [9.53, 8.482, 6.152], [0.432, 0.506, 7.481], [6.58, 5.996, 5.865], [1.726, 0.815, 5.203], [2.028, 7.6, 10.542], [4.114, 5.325, 6.799], [0.811, 6.047, 8.492], [7.326, 1.817, 5.527], [7.772, 7.736, 11.317], [4.148, 9.553, 12.085], [4.148, 0.58, 11.592], [4.777, 8.245, 11.367], [1.43, 6.865, 7.24], [7.742, 2.017, 11.341], [1.761, 5.754, 6.089], [9.586, 4.042, 10.734], [0.484, 4.103, 9.998], [8.563, 4.352, 5.257], [4.099, 6.86, 11.924], [5.712, 1.647, 7.641], [4.388, 8.335, 9.777], [5.797, 2.002, 6.07], [7.986, 0.528, 11.91], [2.737, 7.598, 7.87], [9.898, 2.016, 5.561], [8.181, 2.936, 22.984], [9.655, 9.935, 24.368], [9.541, 8.237, 20.998], [9.657, 2.935, 24.368], [1.818, 8.184, 23.265], [6.821, 8.158, 21.094], [0.451, 4.683, 24.736], [2.931, 6.434, 22.98], [9.384, 6.397, 19.205], [5.652, 6.436, 22.787], [8.51, 1.186, 24.797], [3.258, 4.685, 24.795], [8.179, 6.438, 22.984], [6.584, 3.238, 18.969], [5.518, 3.098, 20.753], [2.939, 8.108, 19.364], [0.45, 8.185, 24.739], [4.634, 9.31, 18.77], [5.65, 9.935, 22.787], [7.785, 1.422, 19.007], [0.056, 6.511, 16.457], [0.253, 6.385, 20.695], [0.404, 2.934, 22.78], [5.699, 1.184, 24.744], [2.933, 2.935, 22.98], [8.51, 8.187, 24.797], [4.404, 2.934, 24.37], [7.184, 9.863, 19.183], [7.068, 1.186, 23.272], [3.257, 1.186, 24.794], [4.276, 8.209, 20.985], [6.793, 6.396, 19.166], [7.069, 4.686, 23.27], [1.59, 6.416, 19.162], [5.403, 6.476, 20.676], [0.244, 9.875, 20.654], [0.402, 9.934, 22.781], [6.845, 4.672, 21.121], [0.402, 6.435, 22.782], [8.511, 4.688, 24.796], [8.186, 8.019, 19.45], [7.066, 8.186, 23.274], [1.82, 4.683, 23.265], [1.416, 1.2, 21.187], [4.892, 3.035, 17.423], [5.529, 9.823, 20.575], [9.543, 4.645, 20.944], [4.402, 9.934, 24.371], [1.611, 8.166, 21.05], [9.355, 0.822, 14.51], [1.54, 4.619, 21.063], [8.175, 4.758, 19.395], [1.819, 1.185, 23.264], [9.655, 6.435, 24.368], [2.074, 8.381, 17.371], [5.699, 4.684, 24.741], [4.041, 0.82, 20.599], [4.402, 6.434, 24.371], [5.654, 2.934, 22.786], [0.07, 2.836, 20.646], [4.286, 4.77, 20.927], [1.897, 10.12, 19.303], [3.257, 8.185, 24.793], [0.067, 3.491, 16.886], [0.45, 1.186, 24.736], [6.665, 1.284, 20.933], [10.428, 9.227, 15.846], [8.891, 0.956, 17.282], [2.882, 4.784, 19.331], [2.93, 9.935, 22.981], [8.179, 9.936, 22.984], [5.698, 8.185, 24.746], [5.87, 4.801, 16.836], [0.675, 4.622, 14.502], [7.719, 7.937, 17.384], [10.063, 8.95, 18.639], [7.725, 6.295, 11.957], [7.233, 6.34, 14.965], [8.718, 4.122, 14.788], [7.016, 2.224, 14.965], [4.473, 2.471, 15.333], [9.462, 0.891, 20.358], [1.571, 2.732, 19.209], [4.081, 6.459, 19.1], [6.231, 1.154, 17.505], [0.34, 8.203, 17.108], [3.358, 1.253, 17.734], [8.43, 5.133, 17.228], [5.518, 4.378, 13.75], [9.123, 2.985, 19.146], [5.366, 7.588, 16.576], [3.338, 4.223, 17.486], [2.74, 1.268, 19.356], [7.148, 9.883, 15.516], [6.689, 6.423, 16.62], [9.867, 4.735, 16.016], [5.574, 2.663, 13.974], [7.63, 4.96, 13.297], [4.089, 2.897, 19.376], [8.133, 0.83, 15.66], [6.115, 9.475, 17.367]]}, "structure_after_r2SCAN": {"cell_angstrom": [10.5, 10.5, 30.0], "elements": "O O O Si O Si Si Si Si O O O Si O O Si O O Si O Si O O Si O Si O Si O Si O O O O O Si O O Si O Si O O O O O O Si O O O O O O O Si O Si Si Si Si O Si O O O O O Si O O O O Hf O Hf Hf O O O O O O O O O Hf Hf O O O Hf O Hf O O O O Hf O Hf O O O Hf O Hf Hf O O O O Hf Hf Hf O Hf Hf O Hf O O O Hf Hf Hf O O O Hf O Hf O O O O O O O O Hf O O O O O O O O O O O O O O O O Mo O O O O O O Mo O Mo Mo Mo Sc O Mo Sc", "tags": "10100111100101111100001100001000111111010101001000010001111010110101010022122122122221112121112222212211211121221221111211112212122111212111122211111111111111111111111111111", "positions_angstrom": [[2.891, 5.217, 10.079], [8.64, 5.703, 7.483], [2.215, 9.799, 9.124], [5.654, 4.928, 6.674], [6.681, 10.021, 8.783], [5.971, 0.946, 9.07], [0.802, 4.334, 12.881], [2.698, 6.29, 11.293], [1.629, 4.817, 9.146], [6.353, 4.644, 8.12], [8.553, 8.902, 7.365], [1.099, 2.855, 12.257], [1.719, 0.686, 8.464], [9.274, 2.429, 10.825], [9.025, 8.579, 11.895], [9.318, 10.079, 11.356], [4.657, 0.712, 10.017], [0.219, 0.275, 11.756], [2.967, 1.622, 5.895], [2.766, 3.223, 5.584], [8.082, 9.222, 8.862], [2.188, 3.916, 7.953], [7.887, 7.811, 9.675], [1.245, 1.48, 11.374], [8.873, 7.211, 5.336], [7.969, 4.474, 8.33], [9.904, 9.843, 5.324], [2.728, 4.519, 6.538], [9.777, 4.632, 12.21], [0.227, 0.651, 5.865], [0.451, 7.987, 6.706], [4.494, 1.259, 5.402], [7.261, 2.955, 12.41], [9.19, 10.061, 9.715], [8.393, 4.625, 9.861], [2.841, 8.335, 9.306], [1.341, 1.618, 9.742], [6.351, 8.345, 11.653], [8.563, 2.838, 5.942], [2.715, 1.052, 11.837], [8.208, 5.837, 5.912], [6.891, 1.94, 9.954], [2.876, 1.287, 7.489], [5.135, 1.387, 12.555], [8.455, 3.114, 7.556], [5.592, 3.574, 5.808], [1.769, 5.537, 12.362], [9.53, 8.482, 6.152], [0.432, 0.506, 7.481], [6.58, 5.996, 5.865], [1.726, 0.815, 5.203], [2.039, 7.597, 10.544], [4.114, 5.325, 6.799], [0.811, 6.047, 8.492], [7.326, 1.817, 5.527], [7.788, 7.664, 11.31], [4.156, 9.491, 12.064], [4.165, 0.512, 11.553], [4.8, 8.189, 11.354], [1.43, 6.865, 7.24], [7.797, 1.936, 11.289], [1.761, 5.754, 6.089], [9.605, 3.992, 10.703], [0.503, 4.094, 9.986], [8.563, 4.352, 5.257], [4.111, 6.811, 11.913], [5.712, 1.647, 7.641], [4.401, 8.297, 9.767], [5.797, 2.002, 6.07], [8.034, 0.458, 11.879], [2.737, 7.598, 7.87], [9.898, 2.016, 5.561], [8.42, 2.194, 22.921], [9.894, 9.194, 24.305], [9.782, 7.537, 20.934], [9.895, 2.194, 24.305], [2.056, 7.443, 23.202], [7.063, 7.416, 21.024], [0.689, 3.942, 24.673], [3.169, 5.693, 22.918], [9.569, 5.688, 19.194], [5.89, 5.695, 22.724], [8.748, 0.445, 24.734], [3.497, 3.944, 24.732], [8.418, 5.697, 22.922], [6.824, 2.514, 18.92], [5.741, 2.341, 20.688], [3.179, 7.378, 19.323], [0.689, 7.444, 24.676], [4.848, 8.634, 18.756], [5.889, 9.194, 22.724], [8.032, 0.715, 18.926], [0.16, 5.922, 16.531], [0.472, 5.662, 20.638], [0.643, 2.193, 22.717], [5.937, 0.443, 24.681], [3.171, 2.194, 22.917], [8.749, 7.446, 24.734], [4.643, 2.192, 24.308], [7.394, 9.181, 19.139], [7.306, 0.445, 23.209], [3.496, 0.444, 24.731], [4.522, 7.478, 20.941], [7.0, 5.677, 19.059], [7.308, 3.945, 23.208], [1.806, 5.685, 19.121], [5.636, 5.738, 20.618], [0.493, 9.158, 20.59], [0.64, 9.192, 22.718], [7.078, 3.946, 21.057], [0.641, 5.694, 22.719], [8.75, 3.946, 24.733], [8.416, 7.33, 19.399], [7.304, 7.445, 23.211], [2.058, 3.942, 23.202], [1.662, 0.475, 21.12], [5.108, 2.372, 17.358], [5.764, 9.111, 20.54], [9.782, 3.903, 20.879], [4.64, 9.193, 24.308], [1.846, 7.436, 20.995], [9.417, 0.026, 14.406], [1.772, 3.871, 21.004], [8.402, 4.022, 19.341], [2.057, 0.444, 23.201], [9.894, 5.694, 24.305], [2.384, 7.648, 17.336], [5.938, 3.943, 24.678], [4.309, 0.147, 20.564], [4.641, 5.692, 24.308], [5.892, 2.193, 22.723], [0.314, 2.104, 20.578], [4.526, 4.031, 20.871], [2.157, 9.388, 19.267], [3.496, 7.444, 24.73], [0.186, 2.797, 16.581], [0.688, 0.445, 24.673], [6.922, 0.564, 20.886], [10.819, 8.593, 15.75], [9.032, 0.226, 17.158], [3.104, 4.059, 19.29], [3.168, 9.194, 22.918], [8.417, 9.195, 22.921], [5.936, 7.444, 24.683], [6.065, 4.149, 16.841], [0.779, 4.45, 14.459], [7.873, 7.318, 17.369], [10.295, 8.279, 18.564], [7.727, 6.229, 11.978], [7.417, 5.859, 15.054], [8.847, 3.69, 14.627], [7.242, 1.666, 14.843], [4.702, 1.955, 15.301], [9.708, 0.177, 20.28], [1.814, 2.002, 19.141], [4.307, 5.733, 19.06], [6.418, 0.478, 17.438], [0.64, 7.58, 17.046], [3.57, 0.508, 17.667], [8.6, 4.445, 17.199], [5.706, 4.071, 13.944], [9.382, 2.27, 19.05], [5.476, 6.918, 16.64], [3.538, 3.519, 17.433], [2.99, 0.547, 19.292], [7.194, 9.244, 15.429], [6.826, 5.808, 16.704], [9.969, 4.156, 15.919], [5.789, 2.348, 13.973], [7.728, 4.805, 13.276], [4.312, 2.18, 19.306], [8.209, 0.169, 15.557], [6.283, 8.84, 17.33]]}, "run_times": ["melt and quench of 2 cells with the learned potential PET-MAD, 64 runs (173 atoms): 3,276 to 6,754 s each on 4 vCPUs (AMD EPYC).", "r²SCAN relaxation, 128 runs (173 atoms): 110 to 1,056 s each on 16 vCPUs (AMD EPYC, Intel Xeon).", "HSE06 single point, 4 runs (173 atoms): 512 to 878 s each on 16 vCPUs (AMD EPYC, Intel Xeon)."]}